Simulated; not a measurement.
{"formula": "BiRuSbO6", "space_group": "P-31c", "property": "relaxed structure and formation energy", "method": {"name": "r²SCAN", "program": "dft", "known_error": "On oxides and halides in our tests, it missed measured formation enthalpies by 0.07 eV per atom and volumes by 1% on average. Its competing phases and elements may have used any of our builds. Put on one zero, their energies agreed within 0.13 meV per atom in nine of ten, but about one magnetic run in fifty ended in another state."}, "notes": ["A learned potential took the relaxation's first steps, and DFT finished it. No distortion of lower symmetry was looked for, except any that an order of spins or orbitals brings, so the crystal may be unstable against one.", "The values with spin–orbit coupling rest on a further run, with no atom moved and the spins started along c. All the others leave it out. In our tests on four compounds of Pb, formation energies lay 0.12 eV per atom below measured enthalpies on average without the coupling, and 0.03 below with it.", "The hull is built from a list of measured and predicted phases of these elements, in the same method. Most of those were relaxed by a learned potential and then loosely by DFT, which in a few left the potential's cell as it was.", "In our tests the cohesive energies of 22 transition metals missed by 0.4 eV per atom on average, and a compound carries its elements' errors in proportion.", "Without spin–orbit coupling, which lowers free atoms of Tl, Pb, Bi and Po, the cohesive energy is too high.", "Our list of phases has no other structure of this formula, so none was compared.", "Its two gaps alone don't show whether spin–orbit coupling has inverted the bands.", "With spin–orbit coupling a gap in r²SCAN is usually too narrow, unless the bands are inverted, so it needn't be nearer the real one than the gap without.", "The magnetic orders were compared without spin–orbit coupling, which is strong on Ru, and can change which is lowest.", "r²SCAN can choose the wrong magnetic order, or give one to a crystal that really has none."], "caution": "Some of these results are doubtful; see the notes after them.", "structure": {"cell": {"a": 5.279, "c": 9.874}, "sites": [["Bi", "2b", 0, 0, 0], ["Ru", "2c", "1/3", "2/3", 0.25], ["Sb", "2d", "2/3", "1/3", 0.25], ["O", "12i", 0.0002, 0.3682, 0.1401]], "relaxed_in": "r²SCAN", "before_relaxation": {"source": "a calculated one from the Alexandria database", "space_group": "P-31c", "cell": {"a": 5.346, "c": 9.937}, "sites": [["Bi", "2b", 0, 0, 0], ["Ru", "2c", "1/3", "2/3", 0.25], ["Sb", "2d", "2/3", "1/3", 0.25], ["O", "12i", 0.0032, 0.3669, 0.14]]}}, "values": {"formation_energy_eV_per_atom": -1.34, "energy_above_hull_meV_per_atom": 69, "cohesive_energy_eV_per_atom": 4.47, "band_gap_eV": 0.25, "gap_is_direct": true, "least_direct_gap_eV": 0.25, "density_g_per_cm3": 7.36, "volume_Å3_per_atom": 13.24, "magnetic_order": "antiferromagnetic", "kind_of_order_is_decided_in_this_method": true, "net_moment_μB_per_formula_unit": 0.0, "formation_energy_with_spin_orbit_eV_per_atom": -1.277, "band_gap_with_spin_orbit_eV": 0.14, "dimensions_of_bonding": 3, "is_polar": false, "nearest_neighbours_Å": {"Ru–O": 2.0, "Sb–O": 2.0, "Bi–O": 2.39}, "neighbours": {"Bi": "6 O at 2.39 Å [BiO₆ octahedron]", "Ru": "6 O at 2.00 Å [RuO₆ octahedron, angles 80 to 94°]", "Sb": "6 O at 2.00 Å [SbO₆ octahedron, angles 80 to 94°]", "O": "1 Ru at 2.00 Å, 1 Sb at 2.00 Å (Ru–O–Sb 100°) and 1 Bi at 2.39 Å"}, "shortest_distances_of_other_pairs_Å": {"Ru–Sb": 3.05, "Bi–Ru": 3.92, "Bi–Sb": 3.92}, "lowest_mixture_of_other_formulas": [{"formula": "BiSbO4", "space_group": "C2/c", "share_of_atoms": 0.667, "formation_energy_eV_per_atom": -1.516, "structure_is_from": "the Materials Project"}, {"formula": "RuO2", "space_group": "P4_2/mnm", "share_of_atoms": 0.333, "formation_energy_eV_per_atom": -1.193, "structure_is_from": "the Materials Project"}], "energy_above_that_mixture_meV_per_atom": 69}, "notes_on_the_results": {"notes": ["Through its 6 O, Bi shares corners with 6 Ru and 6 Sb. Through its 6 O, Ru shares edges with 3 Sb, and corners with 6 Bi. Through its 6 O, Sb shares edges with 3 Ru, and corners with 6 Bi.", "The formation energy is relative to rhombohedral Bi, hcp Ru, rhombohedral Sb and O₂ molecules.", "The band gap is direct, at a point near k = (0.66, −0.33, 0.05). The conduction bands are as low at a point near k = (0.32, 0.32, 0.14), to within 0.01 eV. Here k is in the reciprocal axes of the conventional cell.", "Without a U, the gap in r²SCAN of a compound with moments on an open d shell can be several times too narrow."]}, "run_times": {"relaxation_and_ground_state": ["The learned potential PET-MAD, first guess at the structure, which DFT may not use (18 atoms): 10 s on 4 vCPUs (AMD EPYC).", "r²SCAN single point, 2 runs (18 atoms): 11 s (150 k-points, light settings) and 14 s (48 k-points, spin-polarised) on 4 vCPUs (AMD EPYC).", "r²SCAN single point, 9 runs (spin-polarised): from 9 s (18 atoms, 150 k-points, light settings) to 43 s (36 atoms, 96 k-points, light settings) on 16 vCPUs (AMD EPYC), summing to 3.3 min.", "r²SCAN relaxation (18 atoms, 196 k-points, spin-polarised, 6 steps): 21 s on 16 vCPUs (AMD EPYC).", "r²SCAN single point with band energies, 4 runs (18 atoms, spin-polarised): from 16 s (75 k-points, bands at 13 k-points) to 33 s (196 k-points, bands at 74 k-points) on 16 vCPUs (AMD EPYC), summing to 93 s.", "r²SCAN+SOC single point with band energies, 2 runs (18 atoms, 75 k-points): 85 s (bands at 13 k-points) and 5.5 min (with a search for the band edges over many further k-points) on 16 vCPUs (AMD EPYC).", "Together these used 3.3 vCPU-hours."]}}